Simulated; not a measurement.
{"formula": "LaAlO3", "space_group": "R-3c", "property": "the elastic constants, and the bulk, shear and Young's moduli", "method": {"name": "small strains, starting from the crystal as relaxed in vdW-DF-cx", "program": "VASP 6.6.1", "run_in": "vdW-DF-cx", "as_run": ["VASP strained the relaxed crystal, in vdW-DF-cx."], "in_general": "The cell is strained slightly along each independent direction, its atoms are relaxed, and the elastic constants are read from the stresses, in the ground state's own method and magnetic order. The moduli are Hill's means for a dense polycrystal at 0 K. They say how a perfect crystal gives at first, and nothing of when it yields or breaks. Our DFT code, VASP or ABINIT gives the forces and stresses, and our own scripts fit the constants to them. Outside our DFT code they also relax the atoms, and they correct VASP's stress for its cutoff."}, "notes": ["VASP strained the relaxed crystal, in vdW-DF-cx."], "caution": "Some of these results are doubtful; see the notes after them.", "values": {"bulk_modulus_in_GPa": 194, "shear_modulus_in_GPa": 92, "Young's_modulus_in_GPa": 239}, "structure": {"cell": {"a": 5.364, "c": 13.08}, "sites": [["La", "6a", 0, 0, 0.25], ["Al", "6b", 0, 0, 0], ["O", "18e", 0.4659, 0, 0.25]], "relaxed_in": "vdW-DF-cx", "starting_structure": "a measured one from the Crystallography Open Database"}, "notes_on_the_results": {"notes": ["Elastic constants in GPa (atoms relaxed under strains of about 1%, x along a and y in the plane of a and b): C₁₁ = 324, C₁₂ = 150, C₁₃ = 103, C₃₃ = 390, C₄₄ = 115, C₁₄ = 56.2.", "A polycrystal, by Hill's mean: bulk modulus 194 GPa, shear modulus 92.4 GPa, Young's modulus 239 GPa, Poisson's ratio 0.29. The crystal is so anisotropic that the mean is only a rough guide, since Reuss's and Voigt's bounds put the shear modulus between 75.8 and 109 GPa."]}, "run_times": {"this_calculation": ["The learned potential PET-OMat, finite-difference Hessian to precondition DFT's relaxation, 5 runs (10 atoms): 12 to 16 s each on 4 vCPUs (AMD EPYC), summing to 70 s.", "VASP, vdW-DF-cx relaxation in a fixed cell for the elastic constants, 5 runs (10 atoms, 6×6×6 k-mesh): from 1.9 min (2 steps) to 12 min (11 steps) on 16 vCPUs (AMD EPYC), summing to 35 min.", "Together these used 9.4 vCPU-hours."]}}